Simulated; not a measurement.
{"formula": "CrNi2Rh5", "space_group": "I4/mmm", "property": "magnetocrystalline anisotropy and orbital moments", "method": {"name": "r²SCAN with spin–orbit coupling, in the projected form, by second variation, summed by tetrahedra", "program": "dft", "known_error": "On 20 ferromagnetic metals in our tests, given their measured structures and orders, it had the measured easy direction for 16 and the anisotropy constant within a factor of two for 10, but another order can reverse its sign. r²SCAN has no unique form for spins that can tilt. On 60 random magnets with small cells, in the DFT code but with smearing, older PAW data and coarser k-meshes, the spin–orbit part in its multicollinear form, which we trust less, differed from the projected form's by a median of 21%, and had the other sign for 6. In the projected form, second variation came within 10% of self-consistent runs for 56 of the 58 of those that had both."}, "notes": ["In the calculated order, spins are parallel out to 2.66 Å, and opposed in all of the Cr–Ni pairs at 3.67 Å and in none of the Cr–Cr pairs at 3.76 Å. The real crystal's pattern can be another.", "The anisotropy is for 0 K, and includes the dipolar energy. We haven't tested the orbital moments against measurements.", "An element's sites are numbered as they come in the structure.", "The remaining notes are on the crystal's structure and ground state.", "r²SCAN puts the magnetic metals Cr, Fe and Co too low in energy beside many of their compounds, so one that has been made can seem unstable, most of all where that element is among its competing phases.", "r²SCAN can give a metal moments that are too large, or that the real one lacks, and can choose the wrong order."], "structure": {"cell": {"a": 3.76, "c": 14.654}, "sites": [["Cr", "2a", 0, 0, 0], ["Ni", "4e", 0, 0, 0.2504], ["Rh", "2b", 0, 0, 0.5], ["Rh", "8g", 0, 0.5, 0.1284]], "relaxed_in": "r²SCAN", "starting_structure": "a calculated one from the Alexandria database"}, "values": {"anisotropy_constant_MJ_per_m3": 1.24, "anisotropy_energy_meV_per_magnetic_atom": 0.27, "easy_axis": "c", "direction_is_clear_of_the_k_point_error": true, "spin_magnetisation_T": 0.11, "orbital_moments_μB": {"spins along c": {"Cr": 0.011, "Ni": 0.074, "Rh1": 0.031, "Rh2": 0.045}, "spins along a": {"Cr": 0.012, "Ni": 0.057, "Rh1": 0.025, "Rh2": 0.045}}}, "ground_state": {"method": "r²SCAN", "program": "dft", "energy_above_hull_meV_per_atom": 25, "magnetic_order": "ferrimagnetic"}, "notes_on_the_results": {"notes": ["Spin–orbit coupling is added to the collinear state by second variation. In r²SCAN the spin moments within atomic spheres are Cr −2.70, Ni 0.93, Rh1 0.22, Rh2 0.49 μB. The magnetic atoms are taken to be those of Cr and Ni.", "The easy axis is c. Spins at right angles to it, along a, cost 0.266 meV per magnetic atom more, so K = 1.24 MJ/m³, to within about 0.09 from the k-points and how they are summed.", "In meV per magnetic atom, the energy along a less that along c is made of +0.270 from spin–orbit coupling in second variation with smearing, +0.023 from removing the smearing and −0.026 from the dipolar fields between the atoms (without a sample's shape). Half the change in each element's spin–orbit energy is Cr −0.006, Ni +0.097, Rh +0.174. That splits what two elements cause together equally between them, and would add up to the first part if second order were exact.", "Orbital moments are means over a site's atoms, projected on orthogonalised (Löwdin) atomic orbitals, in second variation, and positive where parallel to the atom's spin.", "The anisotropy field 2|K|/M would be 27.7 T and the hardness 11.12, but no field, magnetic hardness or energy product is given as a value where μ₀M is under 0.2 T.", "The dipolar part is summed over the spin density of the run without spin–orbit coupling. It leaves out each atom's field on itself, taking an atom to be all the points that lie nearest to it.", "In its projected form, r²SCAN sees the spin density only along the direction that is being tested, so a tilt of the spins away from that direction has no exchange field.", "The finest k-mesh has 4,096 points. The directions' energies are summed on it by tetrahedra, which have no smearing but converge more slowly with the k-mesh. The density, the spin and orbital moments and the elements' shares have a Gaussian smearing of 0.1 eV. The PAW data and the cutoff, of 528 eV, are the defaults of the DFT code."]}, "run_times": {"this_property": ["r²SCAN single point (8 atoms, 512 k-points, spin-polarised): 24 s on 4 vCPUs (Intel Xeon).", "NumPy and SciPy, dipolar sum over the spin density: 4 s on 4 vCPUs (Intel Xeon).", "r²SCAN single point with force-theorem magnetic anisotropy, continued from the converged state, 2 runs (8 atoms, 512 k-points, spin-polarised): 68 s and 3.5 min (4,096-point k-mesh for the non-self-consistent bands) on 4 vCPUs (Intel Xeon).", "Together these used 21 vCPU-minutes."]}}